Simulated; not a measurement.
{"formula": "Ca2CoTaO6", "space_group": "P2_1/m", "property": "infrared spectrum", "method": {"name": "r²SCAN+U (U = 2.3 eV on Co), from the harmonic vibrations at Γ and the Born charges, with those charges from Berry phases, and with the electronic permittivity in HSE06", "program": "dft", "known_error": "In our tests of r²SCAN on 200 measured infrared and Raman lines of 41 crystals, half of the frequencies were within 1.6% and nine in ten within 7%, soft ones worst, but no intensity was compared with a measurement; none of those tests was on a magnet."}, "notes": ["In our tests HSE06's electronic permittivity was 5% below the measured one in MnO, and 7 to 25% below PBEsol+U's in four oxides.", "By symmetry, the optical modes are 14Ag + 10Bg, seen in Raman spectra alone; and 15Au + 18Bu, seen in infrared spectra alone.", "Only a few kinds of bond are examined in naming a mode's motion, so it may also stretch others.", "The lines are at their harmonic, transverse frequencies. Stability away from Γ wasn't calculated. Intensities are areas, averaged over directions and for a mole of the formula as it's written. A relative one has the largest as 100, and is null where symmetry forbids the line. Brackets give the direction of the field that is absorbed. Only the main shares of the kinetic energy are given.", "The values leave out spin–orbit coupling.", "The remaining notes are on the crystal's structure and ground state.", "In our tests on oxides, the gap in r²SCAN with a U missed measured ones by 0.5 eV on average, and was about as often too wide as too narrow.", "r²SCAN+U can choose the wrong magnetic order, or give one to a crystal that really has none."], "structure": {"cell": {"a": 5.438, "b": 7.618, "c": 5.608, "beta": 90.27}, "sites": [["Ca", "2e", 0.0138, 0.25, 0.4364], ["Ca", "2e", 0.4869, 0.25, 0.9572], ["Co", "2a", 0, 0, 0], ["Ta", "2d", 0.5, 0, 0.5], ["O", "2e", 0.5963, 0.25, 0.5302], ["O", "2e", 0.9188, 0.25, 0.0206], ["O", "4f", 0.2102, 0.0454, 0.6991], ["O", "4f", 0.3027, 0.0491, 0.212]], "relaxed_in": "r²SCAN+U (U = 2.3 eV on Co)", "starting_structure": "a calculated one from the Materials Project"}, "values": {"infrared_active_lines": 33, "strongest_line_cm-1": 165, "its_intensity_km_per_mol": 1770, "total_intensity_km_per_mol": 13232, "highest_polar_longitudinal_frequency_cm-1": 769, "lines": [{"frequency_cm-1": 83, "symmetry": "Au (∥ b)", "relative_intensity": 50, "raman_active": false, "kinetic_energy": "Co 74%, Ta 17%"}, {"frequency_cm-1": 106, "symmetry": "Au (∥ b)", "relative_intensity": 13, "raman_active": false, "kinetic_energy": "Ta 49%, O 20%, Co 17%"}, {"frequency_cm-1": 120, "symmetry": "Au (∥ b)", "relative_intensity": 0, "raman_active": false, "kinetic_energy": "Ta 63%, Co 22%"}, {"frequency_cm-1": 127, "symmetry": "Bu (⊥ b)", "relative_intensity": 2, "raman_active": false, "kinetic_energy": "Ca 61%, Ta 22%"}, {"frequency_cm-1": 140, "symmetry": "Bu (⊥ b)", "relative_intensity": 0, "raman_active": false, "kinetic_energy": "Ca 53%, Ta 24%"}, {"frequency_cm-1": 155, "symmetry": "Ag", "relative_intensity": null, "raman_active": true, "kinetic_energy": "Ca 71%, O 29%"}, {"frequency_cm-1": 160, "symmetry": "Au (∥ b)", "relative_intensity": 0, "raman_active": false, "kinetic_energy": "Ca 73%"}, {"frequency_cm-1": 165, "symmetry": "Au (∥ b)", "relative_intensity": 100, "raman_active": false, "kinetic_energy": "O 42%, Ta 37%, Co 17%"}, {"frequency_cm-1": 169, "symmetry": "Ag", "relative_intensity": null, "raman_active": true, "kinetic_energy": "Ca 67%, O 33%"}, {"frequency_cm-1": 178, "symmetry": "Au (∥ b)", "relative_intensity": 34, "raman_active": false, "kinetic_energy": "Ca 64%, O 20%"}, {"frequency_cm-1": 191, "symmetry": "Ag", "relative_intensity": null, "raman_active": true, "kinetic_energy": "Ca 63%, O 37%"}, {"frequency_cm-1": 194, "symmetry": "Bg", "relative_intensity": null, "raman_active": true, "kinetic_energy": "Ca 71%, O 29%"}, {"frequency_cm-1": 199, "symmetry": "Bu (⊥ b)", "relative_intensity": 18, "raman_active": false, "kinetic_energy": "Ta 58%, O 26%"}, {"frequency_cm-1": 203, "symmetry": "Bg", "relative_intensity": null, "raman_active": true, "kinetic_energy": "O 76%, Ca 24%"}, {"frequency_cm-1": 206, "symmetry": "Ag", "relative_intensity": null, "raman_active": true, "kinetic_energy": "O 83%, Ca 17%"}, {"frequency_cm-1": 210, "symmetry": "Bu (⊥ b)", "relative_intensity": 12, "raman_active": false, "kinetic_energy": "Ca 49%, Co 25%, O 24%"}, {"frequency_cm-1": 217, "symmetry": "Bu (⊥ b)", "relative_intensity": 11, "raman_active": false, "kinetic_energy": "Ca 44%, Co 42%"}, {"frequency_cm-1": 232, "symmetry": "Bg", "relative_intensity": null, "raman_active": true, "kinetic_energy": "Ca 79%, O 21%"}, {"frequency_cm-1": 234, "symmetry": "Au (∥ b)", "relative_intensity": 0, "raman_active": false, "kinetic_energy": "O 76%, Co 16%"}, {"frequency_cm-1": 235, "symmetry": "Ag", "relative_intensity": null, "raman_active": true, "kinetic_energy": "Ca 81%, O 19%"}, {"frequency_cm-1": 243, "symmetry": "Bu (⊥ b)", "relative_intensity": 58, "raman_active": false, "kinetic_energy": "O 42%, Co 35%, Ca 19%"}, {"frequency_cm-1": 257, "symmetry": "Bu (⊥ b)", "relative_intensity": 68, "raman_active": false, "kinetic_energy": "O 51%, Ca 21%, Co 18%"}, {"frequency_cm-1": 261, "symmetry": "Au (∥ b)", "relative_intensity": 7, "raman_active": false, "kinetic_energy": "Co 43%, O 33%, Ta 23%"}, {"frequency_cm-1": 263, "symmetry": "Ag", "relative_intensity": null, "raman_active": true, "kinetic_energy": "Ca 77%, O 23%"}, {"frequency_cm-1": 274, "symmetry": "Au (∥ b)", "relative_intensity": 0, "raman_active": false, "kinetic_energy": "Co 68%"}, {"frequency_cm-1": 280, "symmetry": "Bu (⊥ b)", "relative_intensity": 30, "raman_active": false, "kinetic_energy": "O 47%, Co 26%"}, {"frequency_cm-1": 288, "symmetry": "Bu (⊥ b)", "relative_intensity": 24, "raman_active": false, "kinetic_energy": "O 82%"}, {"frequency_cm-1": 296, "symmetry": "Bu (⊥ b)", "relative_intensity": 21, "raman_active": false, "kinetic_energy": "O 58%, Co 25%"}, {"frequency_cm-1": 299, "symmetry": "Ag", "relative_intensity": null, "raman_active": true, "kinetic_energy": "O 92%"}, {"frequency_cm-1": 305, "symmetry": "Au (∥ b)", "relative_intensity": 15, "raman_active": false, "kinetic_energy": "O 76%"}, {"frequency_cm-1": 314, "symmetry": "Bg", "relative_intensity": null, "raman_active": true, "kinetic_energy": "O 92%"}, {"frequency_cm-1": 316, "symmetry": "Bu (⊥ b)", "relative_intensity": 2, "raman_active": false, "kinetic_energy": "O 40%, Ca 38%"}, {"frequency_cm-1": 337, "symmetry": "Bg", "relative_intensity": null, "raman_active": true, "kinetic_energy": "O 88%"}, {"frequency_cm-1": 337, "symmetry": "Au (∥ b)", "relative_intensity": 11, "raman_active": false, "kinetic_energy": "O 79%"}, {"frequency_cm-1": 339, "symmetry": "Bu (⊥ b)", "relative_intensity": 53, "raman_active": false, "kinetic_energy": "O 59%, Ca 18%, Co 17%"}, {"frequency_cm-1": 344, "symmetry": "Ag", "relative_intensity": null, "raman_active": true, "kinetic_energy": "O 91%"}, {"frequency_cm-1": 354, "symmetry": "Ag", "relative_intensity": null, "raman_active": true, "kinetic_energy": "O 95%"}, {"frequency_cm-1": 355, "symmetry": "Bu (⊥ b)", "relative_intensity": 9, "raman_active": false, "kinetic_energy": "O 71%, Ta 16%"}, {"frequency_cm-1": 416, "symmetry": "Bu (⊥ b)", "relative_intensity": 4, "raman_active": false, "kinetic_energy": "O 79%"}, {"frequency_cm-1": 421, "symmetry": "Bu (⊥ b)", "relative_intensity": 5, "raman_active": false, "kinetic_energy": "O 85%"}, {"frequency_cm-1": 429, "symmetry": "Au (∥ b)", "relative_intensity": 10, "raman_active": false, "kinetic_energy": "O 100%", "motion": "stretches Co–O"}, {"frequency_cm-1": 441, "symmetry": "Ag", "relative_intensity": null, "raman_active": true, "kinetic_energy": "O 100%"}, {"frequency_cm-1": 446, "symmetry": "Bg", "relative_intensity": null, "raman_active": true, "kinetic_energy": "O 100%"}, {"frequency_cm-1": 464, "symmetry": "Ag", "relative_intensity": null, "raman_active": true, "kinetic_energy": "O 99%"}, {"frequency_cm-1": 467, "symmetry": "Bu (⊥ b)", "relative_intensity": 9, "raman_active": false, "kinetic_energy": "O 78%"}, {"frequency_cm-1": 470, "symmetry": "Bg", "relative_intensity": null, "raman_active": true, "kinetic_energy": "O 95%", "motion": "stretches Co–O"}, {"frequency_cm-1": 483, "symmetry": "Ag", "relative_intensity": null, "raman_active": true, "kinetic_energy": "O 99%"}, {"frequency_cm-1": 534, "symmetry": "Au (∥ b)", "relative_intensity": 0, "raman_active": false, "kinetic_energy": "O 97%", "motion": "stretches Ta–O"}, {"frequency_cm-1": 545, "symmetry": "Au (∥ b)", "relative_intensity": 7, "raman_active": false, "kinetic_energy": "O 97%", "motion": "stretches Ta–O"}, {"frequency_cm-1": 560, "symmetry": "Bu (⊥ b)", "relative_intensity": 66, "raman_active": false, "kinetic_energy": "O 96%", "motion": "stretches Ta–O"}, {"frequency_cm-1": 579, "symmetry": "Bg", "relative_intensity": null, "raman_active": true, "kinetic_energy": "O 100%", "motion": "stretches Ta–O and Co–O"}, {"frequency_cm-1": 580, "symmetry": "Bu (⊥ b)", "relative_intensity": 50, "raman_active": false, "kinetic_energy": "O 95%", "motion": "stretches Ta–O"}, {"frequency_cm-1": 593, "symmetry": "Ag", "relative_intensity": null, "raman_active": true, "kinetic_energy": "O 100%", "motion": "stretches Ta–O and Co–O"}, {"frequency_cm-1": 623, "symmetry": "Au (∥ b)", "relative_intensity": 56, "raman_active": false, "kinetic_energy": "O 99%", "motion": "stretches Ta–O"}, {"frequency_cm-1": 690, "symmetry": "Bg", "relative_intensity": null, "raman_active": true, "kinetic_energy": "O 99%", "motion": "stretches Ta–O and Co–O"}, {"frequency_cm-1": 776, "symmetry": "Ag", "relative_intensity": null, "raman_active": true, "kinetic_energy": "O 100%", "motion": "stretches Ta–O and Co–O"}, {"frequency_cm-1": 879, "symmetry": "Bg", "relative_intensity": null, "raman_active": true, "kinetic_energy": "O 100%", "motion": "stretches Ta–O"}]}, "ground_state": {"method": "r²SCAN+U", "program": "dft", "energy_above_hull_meV_per_atom": 37, "magnetic_order": "antiferromagnetic", "kind_of_order_is_decided_in_this_method": false}, "notes_on_the_results": {"notes": ["The Born charges, as means over directions and each element's atoms, are 2.43 for Ca, 4.66 for Co, 7.08 for Ta and −2.77 for O. A line's dipole needn't follow from the mean Born charges, since their principal values run from 3.74 to 6.36 for Co and from −5.23 to −1.62 for O."]}, "run_times": {"this_property": ["r²SCAN+U finite-difference Γ-point phonons with their ground state (40 atoms, 36 k-points, spin-polarised): 74 min on 16 vCPUs (Intel Xeon).", "r²SCAN+U single point with Berry-phase polarisation, 35 runs (40 atoms, 60 k-points, spin-polarised): 47 s to 3.8 min each on 16 vCPUs, summing to 71 min.", "HSE06 single point (40 atoms, 12 k-points, spin-polarised): 11 min on 16 vCPUs (Intel Xeon).", "HSE06 DFPT permittivity and Born charges with their ground state (40 atoms, 12 k-points, further k-points of its own for the field's response, spin-polarised): 26 min on 32 vCPUs (Intel Xeon).", "Together these used 55 vCPU-hours."]}}